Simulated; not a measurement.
{"formula": "YSc5In4", "space_group": "P4/mmm", "property": "relaxed structure and formation energy", "method": {"name": "r²SCAN", "program": "dft", "known_error": "On alloys and other crystals with few anions or none in our tests, it missed measured formation enthalpies by 0.05 eV per atom and volumes by 1.5% on average. Its competing phases and elements may have used any of our builds. Put on one zero, their energies agreed within 0.13 meV per atom in nine of ten, but about one magnetic run in fifty ended in another state."}, "notes": ["A learned potential took the relaxation's first steps, and DFT finished it. No distortion of lower symmetry was looked for, except any that an order of spins or orbitals brings, so the crystal may be unstable against one.", "The hull is built from a list of measured and predicted phases of these elements, in the same method. Most of those were relaxed by a learned potential and then loosely by DFT, which in a few left the potential's cell as it was.", "In our tests the cohesive energies of 22 transition metals missed by 0.4 eV per atom on average, and a compound carries its elements' errors in proportion.", "The states at the Fermi level are averaged over about 0.1 eV.", "A label such as Sc1 counts that element's sites, in the structure's order.", "The formation energy is relative to hcp Y (ferromagnetic in r²SCAN, unlike the real metal; the moments lower that metal by about 40 meV per Y atom), hcp Sc (ferromagnetic in r²SCAN, unlike the real metal; the moments lower that metal by about 40 meV per Sc atom) and tetragonal In.", "Our list of phases has no other structure of this formula, so none was compared.", "r²SCAN can give a metal moments that are too large, or that the real one lacks, and can choose the wrong order."], "caution": "Some of these results are doubtful; see the notes after them.", "values": {"formation_energy_eV_per_atom": -0.422, "energy_above_hull_meV_per_atom": 107, "cohesive_energy_eV_per_atom": 3.81, "band_gap_eV": 0.0, "states_at_fermi_level_per_eV_per_atom": 0.59, "unenhanced_sommerfeld_coefficient_mJ_per_K2_per_mol_of_atoms": 1.4, "density_g_per_cm3": 5.43, "volume_Å3_per_atom": 23.65, "magnetic_order": "antiferromagnetic", "kind_of_order_is_decided_in_this_method": false, "net_moment_μB_per_formula_unit": 0.0, "dimensions_of_bonding": 3, "is_polar": false, "nearest_neighbours_Å": {"Sc–In": 3.11, "Y–Y": 3.31}, "neighbours": {"Y": "4 Y at 3.31 Å and 8 Sc at 3.44 Å [cuboctahedron]", "Sc1": "8 In at 3.13 Å and 4 Sc at 3.31 Å [cuboctahedron]", "Sc2": "4 In at 3.11 Å, 4 Sc at 3.31 Å and 4 Y at 3.44 Å [cuboctahedron]", "Sc3": "8 In (4 at 3.12 and 4 at 3.13 Å) and 4 Sc at 3.31 Å [cuboctahedron]", "In1": "8 Sc (4 at 3.11 and 4 at 3.12 Å) and 4 In at 3.31 Å [cuboctahedron]", "In2": "8 Sc at 3.13 Å and 4 In at 3.31 Å [cuboctahedron]"}, "lowest_mixture_of_other_formulas": [{"formula": "Sc2In", "space_group": "P6_3/mmc", "share_of_atoms": 0.45, "formation_energy_eV_per_atom": -0.477, "structure_is_from": "the Materials Project"}, {"formula": "Y2Sc3In4", "space_group": "Pnma", "share_of_atoms": 0.45, "formation_energy_eV_per_atom": -0.575, "structure_is_by_analogy": true}, {"formula": "ScIn", "space_group": "P4/mmm", "share_of_atoms": 0.1, "formation_energy_eV_per_atom": -0.556, "structure_is_from": "the Materials Project"}], "energy_above_that_mixture_meV_per_atom": 107}, "structure": {"cell": {"a": 3.314, "c": 21.537}, "sites": [["Y", "1a", 0, 0, 0], ["Sc", "1d", 0.5, 0.5, 0.5], ["Sc", "2h", 0.5, 0.5, 0.1166], ["Sc", "2h", 0.5, 0.5, 0.3076], ["In", "2g", 0, 0, 0.2119], ["In", "2g", 0, 0, 0.4037]], "relaxed_in": "r²SCAN", "before_relaxation": {"source": "a calculated one from the Alexandria database", "space_group": "P4/mmm", "cell": {"a": 3.372, "c": 20.84}, "sites": [["Y", "1a", 0, 0, 0], ["Sc", "1d", 0.5, 0.5, 0.5], ["Sc", "2h", 0.5, 0.5, 0.1159], ["Sc", "2h", 0.5, 0.5, 0.3069], ["In", "2g", 0, 0, 0.2107], ["In", "2g", 0, 0, 0.4033]]}}, "notes_on_the_results": {"notes": ["The magnetic order is undecided, since the lowest states are too close to rank with confidence."]}, "run_times": {"relaxation_and_ground_state": ["The learned potential PET-MAD, first guess at the structure, which DFT may not use (10 atoms): 10 s on 4 vCPUs (Intel Xeon).", "r²SCAN single point, 4 runs (spin-polarised): from 23 s (10 atoms, 50 k-points) to 56 s (20 atoms, 64 k-points, light settings) on 4 vCPUs (AMD EPYC), summing to 3.1 min.", "r²SCAN single point, 4 runs (20 atoms, spin-polarised, light settings): from 26 s (81 k-points) to 71 s (98 k-points) on 16 vCPUs, summing to 2.6 min.", "r²SCAN relaxation, 3 runs (spin-polarised): from 31 s (10 atoms, 162 k-points, 7 steps) to 56 s (20 atoms, 128 k-points, 6 steps) on 16 vCPUs, summing to 2.0 min.", "r²SCAN single point, 14 runs (light settings): from 8 s (10 atoms, 128 k-points) to 73 s (10 atoms, 128 k-points, spin-polarised) on 4 vCPUs (AMD EPYC), summing to 6.9 min.", "r²SCAN single point, 16 runs (spin-polarised): from 14 s (10 atoms, 484 k-points) to 61 s (20 atoms, 242 k-points) on 16 vCPUs, summing to 6.7 min.", "r²SCAN single point with band energies (20 atoms, 242 k-points, bands at 86 k-points, spin-polarised): 76 s on 16 vCPUs (AMD EPYC).", "Together these used 4.0 vCPU-hours."]}}